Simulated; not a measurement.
{"formula": "CaMg3O4", "space_group": "Pmmm", "property": "electric field gradients and quadrupole couplings", "method": {"name": "r²SCAN", "program": "dft", "known_error": "In our tests on 74 crystals, 83 quadrupole couplings of various elements lay typically 10% from the measured ones, and within 25% four times in five, though small ones can be far off."}, "notes": ["The gradients are for atoms at rest. Vzz is the tensor's principal value of largest size. A coupling is the size of eQVzz/h, for the isotope's tabulated quadrupole moment Q (Stone, IAEA, INDC(NDS)-0833, 2021). A site's number counts its element's sites in the structure's order.", "The remaining notes are on the crystal's structure and ground state.", "The gap in r²SCAN is typically 20 to 30% too narrow, by our tests."], "structure": {"cell": {"a": 3.067, "b": 4.426, "c": 6.198}, "sites": [["Ca", "1a", 0, 0, 0], ["Mg", "1c", 0, 0, 0.5], ["Mg", "2t", 0.5, 0.5, 0.2617], ["O", "1e", 0, 0.5, 0], ["O", "1g", 0, 0.5, 0.5], ["O", "2s", 0.5, 0, 0.2734]], "relaxed_in": "r²SCAN", "starting_structure": "a calculated one from the Open Quantum Materials Database"}, "values": {"sites": {"Ca": {"Vzz_1e21_V_per_m2": 3.01, "asymmetry": 0.71, "isotope": "43Ca", "quadrupole_coupling_size_MHz": 2.97, "highest_NQR_line_MHz": 0.603}, "Mg1": {"Vzz_1e21_V_per_m2": 1.69, "asymmetry": 0.5, "Vzz_axis": "along b (towards a neighbouring O)", "isotope": "25Mg", "quadrupole_coupling_size_MHz": 8.14, "highest_NQR_line_MHz": 2.34}, "Mg2": {"Vzz_1e21_V_per_m2": 0.3, "asymmetry": 0.02, "Vzz_axis": "along b (towards a neighbouring O)", "isotope": "25Mg", "quadrupole_coupling_size_MHz": 1.43, "highest_NQR_line_MHz": 0.43}, "O1": {"Vzz_1e21_V_per_m2": -5.36, "asymmetry": 0.07, "isotope": "17O", "quadrupole_coupling_size_MHz": 3.32, "highest_NQR_line_MHz": 0.994}, "O2": {"Vzz_1e21_V_per_m2": -0.71, "asymmetry": 0.55, "isotope": "17O", "quadrupole_coupling_size_MHz": 0.439, "highest_NQR_line_MHz": 0.125}, "O3": {"Vzz_1e21_V_per_m2": 3.08, "asymmetry": 0.35, "isotope": "17O", "quadrupole_coupling_size_MHz": 1.9, "highest_NQR_line_MHz": 0.558}}}, "ground_state": {"method": "r²SCAN", "program": "dft", "energy_above_hull_meV_per_atom": 101, "magnetic_order": "none"}, "run_times": {"this_property": ["r²SCAN single point with electric field gradients (8 atoms, 420 k-points): 6 s on 4 vCPUs (AMD EPYC)."]}}